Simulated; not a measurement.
{"formula": "SrIn12Bi6", "space_group": "R-3", "property": "relaxed structure and formation energy", "method": {"name": "r²SCAN+rVV10", "program": "dft"}, "notes": ["A learned potential took the relaxation's first steps, and DFT finished it. No distortion of lower symmetry was looked for, except any that an order of spins or orbitals brings, so the crystal may be unstable against one.", "The values with spin–orbit coupling rest on a further run, with no atom moved. All the others leave it out.", "The hull is built from a list of measured and predicted phases of these elements, in the same method. Most of those were relaxed by a learned potential and then loosely by DFT, which in a few left the potential's cell as it was.", "Without spin–orbit coupling, which lowers free atoms of Tl, Pb, Bi and Po, the cohesive energy is too high.", "The states at the Fermi level are averaged over about 0.1 eV.", "A label such as In1 counts that element's sites, in the structure's order.", "The formation energy is relative to fcc Sr (ferromagnetic in r²SCAN+rVV10, unlike the real metal; the moments lower that metal by about 8 meV per Sr atom), fcc In and rhombohedral Bi.", "Our list of phases has no other structure of this formula, so none was compared."], "structure": {"cell": {"a": 10.853, "c": 16.568}, "sites": [["Sr", "3a", 0, 0, 0], ["In", "18f", 0.0305, 0.1833, 0.1774], ["In", "18f", 0.0657, 0.2055, 0.4243], ["Bi", "18f", 0.0422, 0.4713, 0.36]], "relaxed_in": "r²SCAN+rVV10", "before_relaxation": {"source": "a calculated one from the Alexandria database", "space_group": "R-3", "cell": {"a": 10.681, "c": 18.087}, "sites": [["Sr", "3a", 0, 0, 0], ["In", "18f", 0.0126, 0.1824, 0.1746], ["In", "18f", 0.0667, 0.2021, 0.4255], ["Bi", "18f", 0.033, 0.4651, 0.3607]]}}, "values": {"formation_energy_eV_per_atom": -0.062, "energy_above_hull_meV_per_atom": 80, "cohesive_energy_eV_per_atom": 2.64, "band_gap_eV": 0.0, "states_at_fermi_level_per_eV_per_atom": 0.47, "unenhanced_sommerfeld_coefficient_mJ_per_K2_per_mol_of_atoms": 1.1, "density_g_per_cm3": 8.02, "volume_Å3_per_atom": 29.65, "magnetic_order": "none", "formation_energy_with_spin_orbit_eV_per_atom": -0.066, "band_gap_with_spin_orbit_eV": 0.0, "states_at_fermi_level_with_spin_orbit_per_eV_per_atom": 0.46, "dimensions_of_bonding": 3, "is_polar": false, "nearest_neighbours_Å": {"In–In": 3.02, "In–Bi": 3.03, "Sr–In": 3.47}, "neighbours": {"Sr": "6 In at 3.47 Å and 6 Bi at 3.60 Å [cuboctahedron]", "In1": "4 In (1 at 3.02, 2 at 3.20 and 1 at 3.62 Å), 3 Bi (1 at 3.03, 1 at 3.32 and 1 at 3.50 Å) and 1 Sr at 3.47 Å", "In2": "6 In at 3.02 to 3.62 Å and 3 Bi (1 at 3.14, 1 at 3.17 and 1 at 3.20 Å)", "Bi": "6 In at 3.03 to 3.50 Å and 1 Sr at 3.60 Å"}, "shortest_distances_of_other_pairs_Å": {"Bi–Bi": 3.68}, "lowest_mixture_of_other_formulas": [{"formula": "InBi", "space_group": "F-43m", "share_of_atoms": 0.421, "formation_energy_eV_per_atom": -0.04, "structure_is_from": "the Materials Project"}, {"formula": "In", "share_of_atoms": 0.316}, {"formula": "SrIn2Bi2", "space_group": "P6_3/mmc", "share_of_atoms": 0.263, "formation_energy_eV_per_atom": -0.474, "structure_is_by_analogy": true}], "energy_above_that_mixture_meV_per_atom": 80}, "notes_on_the_results": {"notes": ["The InBi in the mixture lies 13 meV per atom below a measured form, which is in space group P4/nmm (COD 9008957).", "No lower state came from starting with parallel or opposed spins."], "on_the_method": {"known_error": "On compounds with a large volume per atom in our tests, it missed measured formation enthalpies by 0.06 eV per atom and volumes by 1.7% on average. Its competing phases and elements may have used any of our builds. Put on one zero, their energies agreed within 0.13 meV per atom in nine of ten, but about one magnetic run in fifty ended in another state."}}, "run_times": {"relaxation_and_ground_state": ["The learned potential PET-MAD, first guess at the structure, which DFT may not use (19 atoms): 17 s on 4 vCPUs (Intel Xeon).", "r²SCAN+rVV10 single point, 11 runs: from 6 s (19 atoms, 100 k-points, light settings) to 36 s (19 atoms, 81 k-points, spin-polarised, light settings) on 16 vCPUs (Intel Xeon), summing to 3.3 min.", "r²SCAN+rVV10 relaxation (19 atoms, 81 k-points, 9 steps): 37 s on 16 vCPUs (Intel Xeon).", "r²SCAN+rVV10 single point with band energies (19 atoms, 100 k-points, bands at 70 k-points): 28 s on 16 vCPUs (Intel Xeon).", "r²SCAN+rVV10 single point with density of states (19 atoms, 50 k-points, 400-point k-mesh for the density of states): 31 s on 16 vCPUs (Intel Xeon).", "r²SCAN+rVV10+SOC single point with density of states (19 atoms, 50 k-points, 400-point k-mesh for the density of states): 69 s on 16 vCPUs (Intel Xeon).", "Together these used 98 vCPU-minutes."]}}